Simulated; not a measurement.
{"fragment": "H", "formula": "H", "covered_by": "(Cp)*, 4 in the cell, or 2.4 a nm²", "abbreviations": {"Cp": "cyclopentadienyl, C5H5"}, "face": "Mo(321)", "about": "Part of a network of reactions for the thermal atomic layer deposition of Mo on itself. The slab was cut from the crystal at rev-vdW-DF2's lattice (a = 3.149 Å), and is 8.2 Å thick, with its lowest 45% of atoms held. It has narrow (110) terraces, between close-packed steps. In rev-vdW-DF2's tests of this slab with Cl, CO and an adatom, a finer k-mesh than the energies' moved an energy of adsorption by up to 0.02 eV (0.9%), a wider cell (where the site was the same) by 0.010 eV (0.5%), and more held layers by 0.007 eV (0.4%), where the percentages are of those energies' mean size.", "method": "Plane-wave PAW DFT in our DFT code. rev-vdW-DF2 made the structures and vibrations, from starts that learned potentials proposed, and r²SCAN+rVV10, optB88-vdW and RPBE are single points on those structures. optB88-vdW is close kin to rev-vdW-DF2, so their agreement shows little. RPBE has no dispersion, so it binds large fragments too weakly, to the slab and to each other. A star marks what is adsorbed. Energies are electronic, with no zero-point energy unless they say so. PET-MAD ran with D3 dispersion. The slab is Mo99, with its lowest 45 atoms held, in a cell of 1.67 nm² by 25 Å, with a dipole correction. Its k-mesh is 2×2 shifted for structures and 2×2 shifted for energies, which are extrapolated from a Gaussian smearing of 0.2 eV. Each energy had a search for lower electronic states. rev-vdW-DF2's also tested for a magnet, and the other methods have spin only where it found one. In a bond or a structure the slab's atoms are marked (s) and the layer's (l), and z is from the slab's highest atom under the layer alone. Atoms count as bonded within 1.22 times the sum of their covalent radii plus 0.1 Å, and hollows of different stacking aren't told apart. Wavenumbers are with the slab held still, so by the reduced mass the stretch of a bond to one of its atoms is too low, by up to about half where that atom is much the lighter. The layer is held still too, so the stretch of a heavy atom's bond to one of its light atoms can be several times too low. The layer's copies are spectators, and whatever the equation names is added to them. Every structure has that same count, which stay whole on the slab but are arranged anew, and its energy is taken against the layer alone, as its own search arranged it, which needn't be the lowest way. What is added can squeeze the spectators into the rest of a small cell, which can cost more than on a wide face at this coverage. Only a metal atom that is added, bare or in a complex, may bond to spectators, and not if one of its ligands is their like. Any other bond to one counts as another species, and so as another step. Whether such a layer would form, or last at a process's temperature, isn't tested here.", "the_layer_alone_in_rev-vdW-DF2": {"copies_by_their_bonds": {"C to 1 Mo; C to 2 Mo (×4)": 2, "C to 1 Mo (×4); C to 2 Mo": 2}}, "known_errors": ["Against 9 binding energies of H, O and small molecules on Ru, Rh and Ir, derived from measurements, the mean absolute error was 0.33 eV (29% of the mean size) in rev-vdW-DF2, 0.49 (43%) in r²SCAN+rVV10, 0.33 (29%) in optB88-vdW and 0.29 (25%) in RPBE. In rev-vdW-DF2, all of them were too strong. RPBE's error is mostly that of NH₃ and two alkanes, which it binds too weakly or not at all. In rev-vdW-DF2, 7 differences between them of over 0.2 eV (0.61 on average) were 25% off, and 100% had the right sign. So rev-vdW-DF2 missed our pass mark (0.2 eV and 25%, with differences under 50% off and 85% right in sign). Trends between faces are barely tested. No measured case had a halogen, a precursor or a large ligand, or was on Mo or a compound.", "That check is of clean faces. Among spectators only two values were checked, water's binding among O on Ru and CO's barrier to burning among O on Rh (with 0.44 of a layer, against the measured 0.5), and the mean absolute error was 0.18 eV (20% of the mean size) in rev-vdW-DF2, 0.33 (37%) in r²SCAN+rVV10, 0.18 (21%) in optB88-vdW and 0.27 (30%) in RPBE. These are too few for a pass.", "A lower arrangement may exist. A fragment that is no step's reactant has seldom had such a start.", "Of 161 random states and tops on covered faces, a search twice as long from another seed found one lower by over 0.1 eV for 29 (18%), by 1.12 eV at most, and only a higher one for 25. It found one for 1 of the 2 that had none.", "In 14 random cases with no spin in the narrower cells, VASP's r²SCAN+rVV10 gave the saddles' heights over their two ends within 0.008 eV of this program's on average (1.0% of their mean size), and 0.04 eV at worst."], "search": "The learned potential PET-MAD relaxed 65 starts, and then 32 changes to the lowest. Some were set aside, as it bonded to a spectator (4 starts). Another learned potential relaxed the lowest again. DFT relaxed 4 of the proposed structures.", "reaction": "0.5 H2(g) → H*", "its_energy_eV": {"covered": {"rev-vdW-DF2": -0.7, "r²SCAN+rVV10": -0.8, "optB88-vdW": -0.66, "RPBE": -0.53, "range": "0.27 eV, 40% of their mean size (0.14 eV without RPBE)", "signs": "agree"}, "clean": {"rev-vdW-DF2": -0.77, "r²SCAN+rVV10": -0.9, "optB88-vdW": -0.75, "RPBE": -0.69}}, "rise_from_the_clean_face_eV": {"rev-vdW-DF2": 0.07, "r²SCAN+rVV10": 0.1, "optB88-vdW": 0.09, "RPBE": 0.15, "range": "0.08 eV, 78% of their mean size (0.03 eV without RPBE)", "signs": "agree"}, "in_rev-vdW-DF2": {"bonded": "H to 3 Mo", "bonded_on_the_clean_face": "H to 2 Mo", "bonds_to_the_slab_Å": {"H1–Mo(s)": [1.94, 2.0, 2.0]}, "bader_charge_e": -0.46, "work_function_eV": {"the_layer_alone": 3.46, "with_it": 3.46}, "wavenumbers_cm-1": "850 908 1164", "to_the_nearest_spectators_Å": ["H1–H(l) 2.26", "H1–H(l) 3.29", "H1–H(l) 4.11"], "structure_Å": "H1 0.00 0.00 -0.24; Mo(s) 0.33 -1.32 -1.71; Mo(s) -1.73 0.40 -1.02; Mo(s) 0.69 1.70 -1.04; H(l) -0.11 -1.11 1.72; H(l) -1.46 1.35 2.38; H(l) 2.34 2.67 1.83"}, "notes": ["Some of the clean face's values are from a cell of another width."], "run_times": ["a search for a fragment's layers with the learned potential PET-MAD (189 atoms): 6,942 s on 16 vCPUs (AMD EPYC).", "anneals by molecular dynamics, and relaxations with a learned potential, and not DFT (139 atoms): 116 s on one shared H100.", "relaxations with a learned potential, and not DFT, 2 runs (139 to 140 atoms): 2 s each on one shared H100.", "rev-vdW-DF2 relaxation of a slab in our DFT code, 8 runs (139 to 140 atoms): 289 to 2,345 s each on 16 vCPUs (AMD EPYC, Intel Xeon).", "rev-vdW-DF2 single point on a slab in our DFT code, with a search for lower electronic states, 5 runs (139 to 140 atoms): 64 to 718 s each on 16 vCPUs (AMD EPYC, Intel Xeon).", "a search for a fragment's poses with the learned potential PET-MAD (100 atoms): 100 s on 16 vCPUs (Intel Xeon).", "a search for a fragment's poses among spectators with the learned potential PET-MAD (140 atoms): 502 s on 16 vCPUs (Intel Xeon).", "r²SCAN+rVV10 single point on a slab in our DFT code, with a search for lower electronic states, 2 runs (139 to 140 atoms): 287 to 346 s each on 16 vCPUs (AMD EPYC).", "optB88-vdW single point on a slab in our DFT code, with a search for lower electronic states, 2 runs (139 to 140 atoms): 95 to 125 s each on 16 vCPUs (Intel Xeon).", "RPBE single point on a slab in our DFT code, with a search for lower electronic states, 2 runs (139 to 140 atoms): 71 to 79 s each on 16 vCPUs (AMD EPYC, Intel Xeon).", "rev-vdW-DF2 force constants of an adsorbate by finite differences in our DFT code (140 atoms): 466 s on 16 vCPUs (Intel Xeon)."]}